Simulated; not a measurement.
{"layers_of": "CH3O", "formula": "CH3O", "series": "Only the coverage changes.", "face": "Ni(111)", "about": "Part of a network of reactions for the thermal atomic layer deposition of Ni on itself. The slab was cut from the crystal at rev-vdW-DF2's lattice (a = 3.497 Å), and is 6.1 Å thick, with its lowest 50% of atoms held. It's a magnet in rev-vdW-DF2, with up to 0.7 μB on an atom, and the learned potentials that proposed its structures take no spin. In rev-vdW-DF2's tests of this slab with Cl, CO and an adatom, a finer k-mesh than the energies' moved an energy of adsorption by up to 0.01 eV (0.8%), a wider cell (where the site was the same) by 0.007 eV (0.4%), and more held layers by 0.01 eV (0.6%), where the percentages are of those energies' mean size. r²SCAN+rVV10 makes the clean slab a stronger magnet than rev-vdW-DF2 does (0.81 μB an atom against 0.65), and can stand apart on it: counted from CH₄ and H₂, it puts a C atom 0.48 eV higher, against at most 0.13 on the pure metals without spin.", "method": "Plane-wave PAW DFT in our DFT code. rev-vdW-DF2 made the structures and vibrations, from starts that learned potentials proposed, and r²SCAN+rVV10, optB88-vdW and RPBE are single points on those structures. optB88-vdW is close kin to rev-vdW-DF2, so their agreement shows little. RPBE has no dispersion, so it binds large fragments too weakly, to the slab and to each other. A star marks what is adsorbed. Energies are electronic, with no zero-point energy unless they say so. PET-MAD ran with D3 dispersion. The slab is Ni64, with its lowest 32 atoms held, in a cell of 0.85 nm² by 25 Å, with a dipole correction. Its k-mesh is 2×2 shifted for structures and 3×3 shifted for energies, which are extrapolated from a Gaussian smearing of 0.2 eV. Each energy had a search for lower electronic states. rev-vdW-DF2's also tested for a magnet, and the other methods have spin only where it found one. Each layer is the lowest that was found with every copy whole and touching the slab, and with no atom of the slab over about 1.8 Å from its site. It has to repeat with the cell, so an order that doesn't fit is missed. Copies may not come within bonding distance, of about 1.25 single bonds, except by metal, Si or B atoms, or as bare P. Nothing here tests a layer against breaking up, or against a compound of the film.", "known_errors": ["Against 9 binding energies of H, O and small molecules on Ru, Rh and Ir, derived from measurements, the mean absolute error was 0.33 eV (29% of the mean size) in rev-vdW-DF2, 0.49 (43%) in r²SCAN+rVV10, 0.33 (29%) in optB88-vdW and 0.29 (25%) in RPBE. In rev-vdW-DF2, all of them were too strong. RPBE's error is mostly that of NH₃ and two alkanes, which it binds too weakly or not at all. In rev-vdW-DF2, 7 differences between them of over 0.2 eV (0.61 on average) were 25% off, and 100% had the right sign. So rev-vdW-DF2 missed our pass mark (0.2 eV and 25%, with differences under 50% off and 85% right in sign). Trends between faces are barely tested. No measured case had a halogen, a precursor or a large ligand, or was on Mo or a compound.", "Against the 7 densest layers seen in vacuum on Ru and Rh, the mean absolute error was 0.10 of a layer (17% of the mean size) in rev-vdW-DF2, 0.14 (23%) in r²SCAN+rVV10, 0.10 (17%) in optB88-vdW and 0.08 (14%) in RPBE. Ours end where one more molecule binds by under 30 kT, partly at assumed temperatures, and Cl's and Br's were 56% and 31% too dense in rev-vdW-DF2, though slow sticking may limit the measured ones. Against 2 measured falls of binding with coverage on Ru, the mean absolute error was 0.18 eV (41% of the mean size) in rev-vdW-DF2, 0.15 (34%) in r²SCAN+rVV10, 0.18 (40%) in optB88-vdW and 0.07 (16%) in RPBE. So rev-vdW-DF2 met our pass mark (20% in the layers, and 0.2 eV and 50% in the falls). No measured case was of a large ligand, or on Mo or a compound.", "For 42 random fragments and faces, a search twice as long from another seed differed by 0.010 eV a copy on average over 216 counts (4% of their mean change with coverage), and 0.24 at worst, where no atom of the slab had moved by over 0.8 Å. Where one had, it was 0.037 eV a copy on average over 69 counts (11% of their mean change with coverage), and 0.23 at worst.", "In 54 random cases with no spin in the narrower cells, VASP's r²SCAN+rVV10 gave the changes in a copy's mean energy with coverage within 0.011 eV of this program's on average (2.4% of their mean size), and 0.05 eV at worst."], "search": "At each count the learned potential PET-MAD began 80 to 96 relaxations, of ordered and random arrangements and of changes to the lowest. Another learned potential also ranked the lowest, with short anneals. DFT relaxed up to 4 of each count, and a lower one may exist.", "reaction": "CH4(g) + H2O(g) → CH3O* + 1.5 H2(g)", "how_to_read": "A further copy's energy is the mean for those added since the row before. Structures have z from the clean slab's highest atom, and leave out H. Distances between copies leave out H. Only the last listed copy vibrates, with everything else still, and it needn't be a typical one.", "clean_face_in_rev-vdW-DF2": {"sides_Å": [[9.89, 0.0], [-4.95, 8.57]], "repeats_of_its_smallest_cell": 16, "work_function_eV": 5.33, "highest_atoms_Å": "Ni 1.24 0.71 -2.00; Ni 0.00 2.85 -2.00; Ni -1.23 5.00 -2.00; Ni -2.47 7.14 -2.00; Ni 3.71 0.71 -2.00; Ni 2.48 2.85 -2.00; Ni 1.24 4.99 -2.00; Ni 0.00 7.14 -2.00; Ni 6.18 0.71 -2.00; Ni 4.95 2.85 -2.00; Ni 3.71 4.99 -2.00; Ni 2.48 7.14 -2.00; Ni 8.66 0.71 -2.00; Ni 7.42 2.85 -2.00; Ni 6.18 4.99 -2.00; Ni 4.95 7.14 -2.00; Ni 0.00 0.00 0.00; Ni -1.23 2.14 0.00; Ni -2.47 4.28 0.00; Ni -3.71 6.42 0.00; Ni 2.47 0.00 0.00; Ni 1.24 2.14 0.00; Ni 0.00 4.28 0.00; Ni -1.23 6.42 0.00; Ni 4.95 0.00 0.00; Ni 3.71 2.14 0.00; Ni 2.47 4.28 0.00; Ni 1.24 6.42 0.00; Ni 7.42 0.00 0.00; Ni 6.18 2.14 0.00; Ni 4.95 4.28 0.00; Ni 3.71 6.42 0.00"}, "layers": [{"copies": 1, "per_nm²": 1.2, "each_further_copy_eV": {"rev-vdW-DF2": 0.54, "r²SCAN+rVV10": 0.31, "optB88-vdW": 0.45, "RPBE": 1.36, "range": "1.05 eV, 158% of their mean size (0.23 eV without RPBE)", "signs": "agree"}, "in_rev-vdW-DF2": {"copies_by_their_bonds": {"O to 3 Ni": 1}, "bonds_to_the_slab_Å": {"O–Ni": "1.95"}, "mean_bader_charge_e": -0.49, "work_function_eV": 4.66, "moment_of_the_cell_μB": {"clean": 41.45, "with_it": 41.69}, "largest_move_of_a_slab_atom_Å": 0.09, "the_last_copy's_wavenumbers_cm-1": "103 109 138 303 328 329 975 1128 1128 1407 1431 1433 2933 3014 3016", "structure_Å": "C -3.71 7.86 2.76; O -3.71 7.85 1.33"}}, {"copies": 2, "per_nm²": 2.4, "each_further_copy_eV": {"rev-vdW-DF2": 0.62, "r²SCAN+rVV10": 0.31, "optB88-vdW": 0.52, "RPBE": 1.45, "range": "1.14 eV, 157% of their mean size (0.31 eV without RPBE)", "signs": "agree"}, "mean_of_all_copies_eV": {"rev-vdW-DF2": 0.58, "r²SCAN+rVV10": 0.31, "optB88-vdW": 0.48, "RPBE": 1.41}, "in_rev-vdW-DF2": {"copies_by_their_bonds": {"O to 3 Ni": 2}, "bonds_to_the_slab_Å": {"O–Ni": "1.95 to 1.96"}, "to_the_nearest_other_copy_Å": "4.93", "mean_bader_charge_e": -0.51, "work_function_eV": 4.12, "moment_of_the_cell_μB": {"clean": 41.45, "with_it": 41.91}, "largest_move_of_a_slab_atom_Å": 0.09, "the_last_copy's_wavenumbers_cm-1": "101 107 132 300 325 328 986 1126 1128 1404 1429 1432 2922 2998 3003", "structure_Å": "C -1.26 3.57 2.77; O -1.23 3.57 1.34; C -3.73 7.84 2.77; O -3.70 7.85 1.34"}}, {"copies": 4, "per_nm²": 4.7, "each_further_copy_eV": {"rev-vdW-DF2": 0.7, "r²SCAN+rVV10": 0.22, "optB88-vdW": 0.58, "RPBE": 1.51, "range": "1.29 eV, 171% of their mean size (0.48 eV without RPBE)", "signs": "agree"}, "mean_of_all_copies_eV": {"rev-vdW-DF2": 0.64, "r²SCAN+rVV10": 0.26, "optB88-vdW": 0.53, "RPBE": 1.46}, "in_rev-vdW-DF2": {"copies_by_their_bonds": {"O to 3 Ni": 4}, "bonds_to_the_slab_Å": {"O–Ni": "1.96"}, "to_the_nearest_other_copy_Å": "4.94", "mean_bader_charge_e": -0.54, "work_function_eV": 3.36, "moment_of_the_cell_μB": {"clean": 41.45, "with_it": 42.51}, "largest_move_of_a_slab_atom_Å": 0.08, "the_last_copy's_wavenumbers_cm-1": "94 101 129 295 321 321 1000 1124 1125 1398 1426 1427 2898 2970 2971", "structure_Å": "C 1.24 3.57 2.79; O 1.24 3.57 1.36; C 3.71 7.85 2.79; O 3.72 7.85 1.36; C -1.24 7.85 2.79; O -1.23 7.85 1.36; C 6.19 3.57 2.79; O 6.19 3.56 1.36"}}, {"copies": 5, "per_nm²": 5.9, "each_further_copy_eV": {"rev-vdW-DF2": 1.24, "r²SCAN+rVV10": 1.16, "optB88-vdW": 1.12, "RPBE": 2.23, "range": "1.11 eV, 77% of their mean size (0.12 eV without RPBE)", "signs": "agree"}, "mean_of_all_copies_eV": {"rev-vdW-DF2": 0.76, "r²SCAN+rVV10": 0.44, "optB88-vdW": 0.65, "RPBE": 1.61}, "in_rev-vdW-DF2": {"copies_by_their_bonds": {"O to 3 Ni": 5}, "bonds_to_the_slab_Å": {"O–Ni": "1.95 to 2.05"}, "to_the_nearest_other_copy_Å": "3.19 to 3.78", "mean_bader_charge_e": -0.55, "work_function_eV": 3.18, "moment_of_the_cell_μB": {"clean": 41.45, "with_it": 43.25}, "largest_move_of_a_slab_atom_Å": 0.16, "the_last_copy's_wavenumbers_cm-1": "113 125 225 274 311 317 1005 1122 1124 1398 1427 1437 2898 2963 2980", "structure_Å": "C 2.45 2.91 2.83; O 2.48 2.86 1.41; C -1.02 4.61 2.82; O -1.22 4.80 1.43; C 7.36 1.26 2.78; O 7.42 1.40 1.37; C 4.91 5.85 2.78; O 4.95 5.72 1.36; C -1.14 8.05 2.80; O -1.22 7.98 1.38"}}, {"copies": 6, "per_nm²": 7.1, "each_further_copy_eV": {"rev-vdW-DF2": 1.27, "r²SCAN+rVV10": 0.97, "optB88-vdW": 1.12, "RPBE": 2.37, "range": "1.40 eV, 98% of their mean size (0.30 eV without RPBE)", "signs": "agree"}, "mean_of_all_copies_eV": {"rev-vdW-DF2": 0.85, "r²SCAN+rVV10": 0.53, "optB88-vdW": 0.73, "RPBE": 1.74}, "in_rev-vdW-DF2": {"copies_by_their_bonds": {"O to 3 Ni": 5, "O to 2 Ni": 1}, "bonds_to_the_slab_Å": {"O–Ni": "1.92 to 2.17"}, "to_the_nearest_other_copy_Å": "2.88 to 3.37", "mean_bader_charge_e": -0.55, "work_function_eV": 3.22, "moment_of_the_cell_μB": {"clean": 41.45, "with_it": 43.6}, "largest_move_of_a_slab_atom_Å": 0.15, "the_last_copy_is_bonded": "O to 3 Ni", "the_last_copy's_wavenumbers_cm-1": "127 165 211 266 289 354 1004 1114 1120 1398 1431 1436 2915 2979 2998", "structure_Å": "C 1.61 8.00 2.79; O 2.09 7.42 1.59; C -1.64 7.68 2.76; O -1.30 7.81 1.39; C 4.80 5.78 2.77; O 4.97 5.68 1.36; C 7.09 3.09 2.84; O 7.26 2.95 1.44; C 1.42 4.28 2.77; O 1.28 3.84 1.43; C 0.19 1.18 2.80; O 0.04 1.24 1.39"}}, {"copies": 7, "per_nm²": 8.3, "each_further_copy_eV": {"rev-vdW-DF2": 1.26, "r²SCAN+rVV10": 1.02, "optB88-vdW": 1.09, "RPBE": 2.43, "range": "1.41 eV, 97% of their mean size (0.24 eV without RPBE)", "signs": "agree"}, "mean_of_all_copies_eV": {"rev-vdW-DF2": 0.9, "r²SCAN+rVV10": 0.6, "optB88-vdW": 0.78, "RPBE": 1.84}, "in_rev-vdW-DF2": {"copies_by_their_bonds": {"O to 3 Ni": 4, "O to 2 Ni": 3}, "bonds_to_the_slab_Å": {"O–Ni": "1.91 to 2.09"}, "to_the_nearest_other_copy_Å": "2.90 to 3.20", "mean_bader_charge_e": -0.54, "work_function_eV": 3.35, "moment_of_the_cell_μB": {"clean": 41.45, "with_it": 43.85}, "largest_move_of_a_slab_atom_Å": 0.26, "the_last_copy_is_bonded": "O to 3 Ni", "the_last_copy's_wavenumbers_cm-1": "140 181 186 250 277 308 983 1110 1117 1396 1428 1431 2925 2990 3015", "structure_Å": "C -1.16 5.48 2.78; O -0.42 5.56 1.57; C 1.35 8.17 2.80; O 1.26 8.84 1.55; C 5.30 6.86 2.81; O 5.89 7.42 1.65; C 2.90 1.10 2.75; O 2.68 1.37 1.37; C -0.42 1.74 2.81; O -0.21 1.55 1.42; C 2.46 5.00 2.70; O 2.52 5.57 1.40; C 5.95 3.23 2.76; O 6.13 3.56 1.39"}}, {"copies": 8, "per_nm²": 9.4, "each_further_copy_eV": {"rev-vdW-DF2": 2.24, "r²SCAN+rVV10": 1.74, "optB88-vdW": 2.1, "RPBE": 3.63, "range": "1.89 eV, 78% of their mean size (0.50 eV without RPBE)", "signs": "agree"}, "mean_of_all_copies_eV": {"rev-vdW-DF2": 1.07, "r²SCAN+rVV10": 0.74, "optB88-vdW": 0.94, "RPBE": 2.06}, "in_rev-vdW-DF2": {"copies_by_their_bonds": {"O to 3 Ni": 5, "O to 2 Ni": 3}, "bonds_to_the_slab_Å": {"O–Ni": "1.93 to 2.13"}, "to_the_nearest_other_copy_Å": "2.87 to 3.08", "mean_bader_charge_e": -0.54, "work_function_eV": 3.27, "moment_of_the_cell_μB": {"clean": 41.45, "with_it": 44.8}, "largest_move_of_a_slab_atom_Å": 0.23, "the_last_copy_is_bonded": "O to 3 Ni", "the_last_copy's_wavenumbers_cm-1": "205 238 259 304 347 380 986 1111 1118 1398 1437 1455 2954 3023 3038", "structure_Å": "C 2.47 1.99 2.87; O 2.66 2.52 1.58; C 1.76 8.23 2.77; O 1.53 8.97 1.59; C -1.27 4.62 2.67; O -0.46 5.17 1.65; C 5.27 6.67 2.86; O 5.16 6.98 1.48; C 5.70 3.11 2.73; O 6.04 3.53 1.41; C -1.23 7.76 2.87; O -1.34 7.90 1.46; C 2.32 5.12 2.73; O 2.40 5.63 1.41; C -0.59 1.48 2.80; O -0.20 1.50 1.43"}}, {"copies": 9, "per_nm²": 10.6, "each_further_copy_eV": {"rev-vdW-DF2": 2.76, "r²SCAN+rVV10": 2.75, "optB88-vdW": 2.64, "RPBE": 4.16, "range": "1.52 eV, 49% of their mean size (0.12 eV without RPBE)", "signs": "agree"}, "mean_of_all_copies_eV": {"rev-vdW-DF2": 1.26, "r²SCAN+rVV10": 0.97, "optB88-vdW": 1.13, "RPBE": 2.3}, "in_rev-vdW-DF2": {"copies_by_their_bonds": {"O to 2 Ni": 5, "O to 3 Ni": 3, "O to 1 Ni": 1}, "bonds_to_the_slab_Å": {"O–Ni": "1.89 to 2.09"}, "to_the_nearest_other_copy_Å": "2.77 to 3.04", "mean_bader_charge_e": -0.53, "work_function_eV": 3.62, "moment_of_the_cell_μB": {"clean": 41.45, "with_it": 45.45}, "largest_move_of_a_slab_atom_Å": 0.35, "the_last_copy_is_bonded": "O to 3 Ni", "the_last_copy's_wavenumbers_cm-1": "244 264 302 352 363 389 994 1104 1114 1374 1434 1461 2966 3065 3105", "structure_Å": "C -1.66 7.13 2.60; O -2.14 6.27 1.58; C 3.29 4.19 2.74; O 3.53 3.78 1.40; C 8.69 1.11 2.77; O 7.98 1.30 1.56; C 5.25 6.86 2.89; O 4.85 6.98 1.52; C -0.13 4.36 3.51; O 0.24 4.02 2.21; C 5.17 1.22 2.73; O 4.88 1.28 1.34; C 1.77 7.02 2.77; O 1.37 7.49 1.49; C 1.85 1.49 2.77; O 1.51 0.95 1.49; C 6.72 3.82 2.73; O 6.38 3.72 1.36"}}, {"copies": 10, "per_nm²": 11.8, "mean_of_all_copies_eV": {"rev-vdW-DF2": 1.6, "r²SCAN+rVV10": 1.31, "optB88-vdW": 1.47, "RPBE": 2.65}, "in_rev-vdW-DF2": {"copies_by_their_bonds": {"O to 3 Ni": 6, "O to 1 Ni": 3, "O to 2 Ni": 1}, "bonds_to_the_slab_Å": {"O–Ni": "1.88 to 2.05"}, "to_the_nearest_other_copy_Å": "2.55 to 2.87", "mean_bader_charge_e": -0.51, "work_function_eV": 4.03, "moment_of_the_cell_μB": {"clean": 41.45, "with_it": 45.73}, "largest_move_of_a_slab_atom_Å": 0.88, "the_last_copy_is_bonded": "O to 3 Ni", "the_last_copy's_wavenumbers_cm-1": "260 270 329 353 399 466 988 1126 1177 1413 1422 1469 2985 3053 3211", "structure_Å": "C -0.19 3.84 4.09; O 0.01 3.76 2.73; C 5.22 5.93 2.70; O 5.16 6.71 1.53; C 2.16 -0.34 3.63; O 2.23 0.04 2.29; C 6.81 3.35 2.63; O 6.33 3.67 1.32; C 4.90 0.89 2.64; O 5.00 1.25 1.26; C 2.11 5.89 2.65; O 2.48 5.74 1.29; C -0.08 1.21 2.62; O -0.08 1.38 1.20; C 2.83 2.97 2.87; O 2.58 2.88 1.47; C 7.51 0.04 3.61; O 7.40 0.20 2.24; C -0.86 6.37 2.65; O -0.27 6.03 1.40"}}], "denser_layers": "With 11 copies DFT's relaxations left no such layer: one of the slab's atoms left its site (2 starts); two copies came within bonding distance (1 start). Beyond 9 in the cell further copies bind over 3.5 eV more weakly than a lone one in rev-vdW-DF2, so those rows are forced packings. A real layer may saturate well before that, or take up more by rebuilding the face further.", "lower_structures": ["In rev-vdW-DF2, with 10 in the cell, a start in which one of the slab's atoms left its site ended 1.06 eV a cell lower, so that layer is at best metastable."], "whether_the_methods_agree_on_further_copies": {"margin_eV": 0.05, "on_each_member's_sign": {"agree": 8, "disagree": 0}, "on_each_pair's_order": {"agree": 22, "disagree": 4, "too_close_to_tell": 2}}, "doubts": ["Some of these results are doubtful; see the notes after them."], "notes_on_the_results": {"doubts": ["The layer of 4 changes the cell's moment by +1.1 μB in rev-vdW-DF2, but by -1.8 in r²SCAN+rVV10, so their magnetic states may differ.", "The layer of 5 changes the cell's moment by +1.8 μB in rev-vdW-DF2, but by -0.3 in r²SCAN+rVV10, so their magnetic states may differ.", "The layer of 6 changes the cell's moment by +2.1 μB in rev-vdW-DF2, but by +0.0 in r²SCAN+rVV10, so their magnetic states may differ.", "The layer of 9 changes the cell's moment by +4.0 μB in rev-vdW-DF2, but by +1.3 in r²SCAN+rVV10, so their magnetic states may differ.", "The layer of 10 changes the cell's moment by +4.3 μB in rev-vdW-DF2, but by +1.8 in r²SCAN+rVV10, so their magnetic states may differ.", "With 10 in the cell, atoms of the slab move by up to 0.9 Å, which the listed structures don't show. So those energies include a lifting of atoms or a rebuilding of the face, which wasn't searched for itself. They can lie several eV a cell above the lowest, so no further copy's energy is listed between such a row and the next."]}, "run_times": ["a search for a fragment's layers with the learned potential PET-MAD (124 atoms): 4,156 s on 16 vCPUs (AMD EPYC).", "anneals by molecular dynamics, and relaxations with a learned potential, and not DFT, 10 runs (69 to 119 atoms): 95 to 188 s each on one shared H100.", "relaxations with a learned potential, and not DFT, 10 runs (69 to 119 atoms): 2 to 3 s each on one shared H100.", "rev-vdW-DF2 relaxation of a slab in our DFT code, 40 runs (64 to 119 atoms): 78 to 5,435 s each on 16 vCPUs (AMD EPYC, Intel Xeon).", "rev-vdW-DF2 single point on a slab in our DFT code, with a search for lower electronic states, 8 runs (64 to 99 atoms): 123 to 573 s each on 16 vCPUs (AMD EPYC, Intel Xeon).", "r²SCAN+rVV10 single point on a slab in our DFT code, with a search for lower electronic states, 7 runs (64 to 99 atoms): 388 to 2,383 s each on 16 vCPUs (AMD EPYC, Intel Xeon).", "optB88-vdW single point on a slab in our DFT code, with a search for lower electronic states, 7 runs (64 to 99 atoms): 177 to 630 s each on 16 vCPUs (AMD EPYC, Intel Xeon).", "RPBE single point on a slab in our DFT code, with a search for lower electronic states, 7 runs (64 to 99 atoms): 124 to 660 s each on 16 vCPUs (AMD EPYC, Intel Xeon).", "rev-vdW-DF2 force constants of an adsorbate by finite differences in our DFT code, 9 runs (69 to 114 atoms): 589 to 2,359 s each on 16 vCPUs (AMD EPYC, Intel Xeon).", "rev-vdW-DF2 single point on a slab in our DFT code, with a search for lower electronic states, 3 runs (104 to 114 atoms): 279 to 347 s each on 32 vCPUs (Intel Xeon).", "r²SCAN+rVV10 single point on a slab in our DFT code, with a search for lower electronic states, 3 runs (104 to 114 atoms): 757 to 994 s each on 32 vCPUs (Intel Xeon).", "optB88-vdW single point on a slab in our DFT code, with a search for lower electronic states, 3 runs (104 to 114 atoms): 252 to 286 s each on 32 vCPUs (Intel Xeon).", "RPBE single point on a slab in our DFT code, with a search for lower electronic states, 3 runs (104 to 114 atoms): 199 to 217 s each on 32 vCPUs (Intel Xeon)."]}